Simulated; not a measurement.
{"material": "A free film of polar orthorhombic (Pca2₁) ZrO2 with (001) faces, 12 layers of cations thick, at its crystal's own lattice, with 1 × (F⁻ added on the polarisation's positive face and O replaced by F on its negative one) in the cell", "series": ["A free film of polar orthorhombic (Pca2₁) ZrO2 with (001) faces, at its crystal's own lattice, with 1 × (F⁻ added on the polarisation's positive face and O replaced by F on its negative one) in the cell. What changes is the thickness.", "A free film of polar orthorhombic (Pca2₁) ZrO2 with (001) faces, 12 layers of cations thick, at its crystal's own lattice. What changes is what cancels the polarisation's bound charge.", "A free film of a compound in the phase polar orthorhombic (Pca2₁) with (001) faces, 12 layers of cations thick, at its crystal's own lattice, with 1 × (F⁻ added on the polarisation's positive face and O replaced by F on its negative one) in the cell. What changes is the compound."], "method": "Plane-wave PAW DFT in VASP 6.6.1, with static nuclei and a 600 eV cutoff, on a neutral periodic film of Zr24O47F2 with 14 Å of vacuum and a dipole correction. It was cut from the crystal's r²SCAN+rVV10 structure (indexed on a cell of 5.273, 5.062 and 5.085 Å at 90.0°, 90.0° and 90.0°), with a face of 5.062 × 5.273 Å at 90.0°. Energies are on a 2×2 k-mesh that is shifted off Γ. Levels are on a 2×2 one with Γ, which can miss a band's edge, and so are HSE06's energies, as differences from r²SCAN+rVV10's. One-shot HSE06 is HSE06's energy and levels on r²SCAN+rVV10's orbitals, without self-consistency. There is no vibrational energy, substrate or electrode. The learned potential PET-MAD, with an electrostatic term of ours, relaxed 768 arrangements of a face on 1 cut of the crystal, with the inside held, and then 24 whole films. It also relaxed 1 start made from the forms that like films take at another thickness or strain, in a smaller cell or in a like compound. With steps from PET-MAD, r²SCAN+rVV10 relaxed 1 structure. No larger cell was searched, and no other phase unless this film or a like one fell into it. Every atom was free, with no symmetry. The other functionals' values are single points on that structure and on its crystal's. By our own marks, a film keeps its phase if at most a twentieth of its middle layers' bonds break, as few are new, and as vectors they lie within 0.35 Å of the crystal's on average. A bond that moves by over 1.2 Å counts as broken.", "known_errors": ["We have no measured energy for this sort of ending.", "The crystals' ionisation energies in HSE06, one-shot or self-consistent, against 9 from photoemission on oxides and GaN: 7% off on average (our mark is 10%), and 3 are too large in size; the changes between them are 71% off (mark 50%), and 24 of 27 go the right way. This missed our marks.", "A search with twice the effort, from another seed, found a lower form, by over 0.02 J/m², in 3 of 34 films with an ending or moved ions that keep their phase. The largest gain was 0.09 J/m², or 8% of their mean surface energy.", "The records give the forms so found, but a film with no such start may have missed as much.", "In PBEsol, Quantum ESPRESSO's energies for each area differ from VASP's by 1.1% on average, in 82 of our bare films.", "On average over the 319 of our bare ZrO2 films that had both, one-shot HSE06 differs from self-consistent HSE06 by 0.2% in the energy for each area, +0.05 eV (+0.6%) in the ionisation energy and +0.12 eV (+2.4%) in the gap."], "doubts": ["Some of these results are doubtful; see the notes after them."], "thickness_at_the_crystal's_density_nm": 3.05, "r²SCAN+rVV10_phase": "Of the 70 bonds that its middle has as cut, it has broken 0, and it has made 0 new. As vectors they lie 0.03 Å from the crystal's. The coordination there is 6.8. So it keeps its phase.", "energies": {"about": "The film's energy over that of its crystal and the gases, for the area of its two faces, so it's their mean. The cell takes up 2 HF and gives off 1 H2O, as free molecules at 0 K.", "surface_energy_J_per_m2": {"r²SCAN+rVV10": 1.2, "r²SCAN": 0.998, "PBEsol": 0.971, "LDA": 1.113, "one-shot HSE06": 0.961, "spread_as_percent_of_the_main_value": 20}, "the_compound's_usual_phase": "monoclinic (P2₁/c)", "the_film's_energy_over_that_phase's_crystal_and_the_gases_meV_per_cation": {"r²SCAN+rVV10": 201.3, "r²SCAN": 188.5, "PBEsol": 187.1, "LDA": 194.6, "one-shot HSE06": 195.8}, "its_own_crystal's_part_of_that_meV_per_cation": {"r²SCAN+rVV10": 34.8, "r²SCAN": 50.0, "PBEsol": 52.3, "LDA": 40.1, "one-shot HSE06": 62.4}, "energy_of_the_change_from_the_bare_film_eV": {"for": "each pair of charges", "r²SCAN+rVV10": -2.398, "r²SCAN": -1.846, "PBEsol": -1.776, "LDA": -2.679, "one-shot HSE06": -1.316, "methods_agree_on_the_sign": "yes"}}, "r²SCAN+rVV10_stress": {"about": "The film's stress beyond its crystal's, as the mean of its two faces. It's positive where a face would shrink, and x is along the cell's first axis.", "surface_stress_N_per_m": {"xx": 2.3, "yy": -0.11, "xy": 2.34}}, "r²SCAN+rVV10_polarisation": {"the_crystal's_bound_charge_by_formal_charges": "0.91 e on each face of the cell (55 μC/cm²), positive on the bottom", "opposite_charge_of_the_moved_ions_e": 1, "cations'_mean_shift_against_the_anions_along_x_y_and_the_normal_A": {"in_the_crystal": [0.0, 0.0, -0.289], "in_the_film's_middle": [0.001, 0.0, -0.313]}, "about_that_shift": "The film's is the crystal's, plus the mean change in each middle cation's offset from the centre of the 8 anions that are its nearest in the unstrained crystal.", "that_shift_in_the_middle_along_the_crystal's_as_percent_of_it": 108}, "levels_eV": {"the_top's_vacuum_over_the_bottom's": {"r²SCAN+rVV10": 0.66, "r²SCAN": 0.66, "PBEsol": 0.66, "LDA": 0.68}, "about_the_edges": "Against the vacuum beside each face. The film's own edges are its last filled and first empty levels, wherever in the film they lie. The crystal's edges are those of the bulk, placed by the mean potential at the middle layers' cations, so they leave out surface states and confinement.", "the_film's_own_edges": {"r²SCAN+rVV10": {"top": {"ionisation_energy": 7.3, "electron_affinity": 3.33}, "bottom": {"ionisation_energy": 6.66, "electron_affinity": 2.7}, "gap": 3.96}, "one-shot HSE06": {"top": {"ionisation_energy": 8.07, "electron_affinity": 2.87}, "bottom": {"ionisation_energy": 7.43, "electron_affinity": 2.23}, "gap": 5.2}}, "the_crystal's_edges": {"r²SCAN+rVV10": {"top": {"ionisation_energy": 7.37, "electron_affinity": 2.99}, "bottom": {"ionisation_energy": 6.73, "electron_affinity": 2.35}, "gap": 4.38}, "one-shot HSE06": {"top": {"ionisation_energy": 8.11, "electron_affinity": 2.51}, "bottom": {"ionisation_energy": 7.48, "electron_affinity": 1.87}, "gap": 5.61}}}, "r²SCAN+rVV10_structure": {"about": "Coordinations are Hoppe's effective ones, with their weighted bond lengths. An anion's charge is Bader's, with its hydrogens'. A face's anions are those down to 1.2 Å under its outer layer of cations.", "space_group_within_0.05_A": "P1", "its_cut_leaves_two_like_faces": false, "the_crystal": {"coordination": 6.8, "bond_A": 2.148, "bader_charge_e": 2.68, "anions": ["4 O on 3 cations at 2.12 Å, -1.33 e", "4 O on 4 cations at 2.19 Å, -1.35 e"]}, "layers_of_cations_from_the_top": {"coordination": [5.7, 6.6, 6.8, 6.8, 6.8, 6.8, 6.8, 6.8, 6.8, 6.8, 6.9, 5.5], "bond_A": [2.101, 2.149, 2.149, 2.149, 2.149, 2.149, 2.149, 2.149, 2.15, 2.15, 2.158, 2.077], "bader_charge_e": [2.65, 2.68, 2.68, 2.68, 2.68, 2.68, 2.68, 2.68, 2.68, 2.68, 2.68, 2.65]}, "spacings_between_them_A": [2.518, 2.557, 2.538, 2.542, 2.54, 2.541, 2.54, 2.539, 2.53, 2.521, 2.408], "their_changes_from_the_crystal's_percent": [-1.0, 0.6, -0.2, 0.0, -0.1, 0.0, -0.1, -0.1, -0.5, -0.8, -5.3], "each_face's_anions_and_any_foreign_ones_inside": {"top": ["1 F on 2 cations at 2.15 Å, -0.77 e", "1 O on 2 cations at 1.99 Å, -1.20 e", "2 O on 3 cations at 2.18 Å, -1.35 e"], "bottom": ["1 F on 2 cations at 2.25 Å, -0.79 e", "1 O on 2 cations at 2.02 Å, -1.29 e", "1 O on 3 cations at 2.17 Å, -1.26 e", "2 O on 4 cations at 2.20 Å, -1.36 e"]}, "cell_A": [[5.062, 0.0, 0.0], [0.0, 5.273, 0.0], [0.0, 0.0, 44.4]], "fractional_positions": {"F": "0.4722 0.2778 0.8418; 0.4400 0.2231 0.1582", "O": "0.5060 0.7804 0.8394; 0.9275 0.3671 0.8013; 0.0565 0.8606 0.7994; 0.4553 0.2342 0.7853; 0.5340 0.7372 0.7834; 0.9263 0.1293 0.7415; 0.0749 0.6293 0.7415; 0.4630 0.2663 0.7284; 0.5404 0.7665 0.7277; 0.0756 0.8690 0.6844; 0.9301 0.3689 0.6843; 0.4627 0.2333 0.6709; 0.5423 0.7335 0.6706; 0.9297 0.1298 0.6270; 0.0759 0.6301 0.6270; 0.4631 0.2657 0.6137; 0.5424 0.7658 0.6136; 0.9300 0.3692 0.5698; 0.0758 0.8690 0.5697; 0.4633 0.2337 0.5564; 0.5426 0.7337 0.5564; 0.9301 0.1307 0.5125; 0.0761 0.6306 0.5125; 0.4633 0.2665 0.4992; 0.5427 0.7665 0.4991; 0.9296 0.3704 0.4554; 0.0761 0.8700 0.4553; 0.4631 0.2345 0.4419; 0.5426 0.7347 0.4419; 0.9287 0.1303 0.3984; 0.0769 0.6305 0.3982; 0.4628 0.2670 0.3847; 0.5432 0.7664 0.3846; 0.0804 0.8746 0.3416; 0.9277 0.3728 0.3415; 0.4631 0.2364 0.3276; 0.5459 0.7372 0.3271; 0.0890 0.6225 0.2863; 0.9233 0.1252 0.2848; 0.4614 0.2625 0.2708; 0.5483 0.7637 0.2691; 0.0918 0.8858 0.2323; 0.8988 0.4020 0.2317; 0.4344 0.2488 0.2146; 0.5324 0.7432 0.2096; 0.8754 0.1025 0.1854; 0.0684 0.6319 0.1747", "Zr": "0.7025 0.0150 0.8134; 0.2916 0.5441 0.8133; 0.7449 0.4631 0.7574; 0.2647 0.9695 0.7559; 0.2727 0.5303 0.6991; 0.7329 0.0297 0.6990; 0.7363 0.4680 0.6419; 0.2700 0.9681 0.6419; 0.2708 0.5307 0.5846; 0.7354 0.0307 0.5846; 0.7357 0.4689 0.5274; 0.2704 0.9688 0.5274; 0.2707 0.5316 0.4702; 0.7355 0.0318 0.4702; 0.7358 0.4696 0.4130; 0.2704 0.9693 0.4129; 0.7361 0.0327 0.3559; 0.2716 0.5334 0.3557; 0.7379 0.4669 0.2989; 0.2698 0.9698 0.2987; 0.2693 0.5346 0.2430; 0.7288 0.0381 0.2410; 0.2335 0.9708 0.1879; 0.7442 0.4525 0.1877"}}, "notes_on_the_results": {"doubts": ["The bare film leaves this phase, so the energy of the change from it includes that, and is only rough. "]}, "run_times": ["a crystal's r²SCAN+rVV10 relaxation in VASP, with steps from PET-MAD, 2 runs (12 atoms): 274 to 1,361 s each on 16 vCPUs (AMD EPYC).", "a search of the faces with the learned potential PET-MAD, 5 runs (72 to 73 atoms): 177 to 960 s each on 16 vCPUs (Intel Xeon).", "a film's r²SCAN+rVV10 relaxation in VASP, with steps from PET-MAD, 26 runs (72 to 73 atoms): 1,181 to 8,043 s each on 32 vCPUs (AMD EPYC, Intel Xeon).", "relaxations with the learned potential PET-MAD, 3 runs (72 to 73 atoms): 41 to 149 s each on 8 vCPUs (AMD EPYC, Intel Xeon).", "a film's single points in VASP, in r²SCAN+rVV10, r²SCAN, PBEsol and the LDA, with Bader's charges by critic2, 2 runs (72 to 73 atoms): 1,120 to 1,537 s each on 32 vCPUs (AMD EPYC, Intel Xeon).", "a film's one-shot HSE06 single point in VASP, after one in r²SCAN+rVV10, 2 runs (72 to 73 atoms): 1,513 to 2,082 s each on 16 vCPUs (AMD EPYC, Intel Xeon).", "a crystal's single points in VASP, in r²SCAN+rVV10, r²SCAN, PBEsol and the LDA, with Bader's charges by critic2 (12 atoms): 222 s on 8 vCPUs (AMD EPYC).", "a crystal's one-shot HSE06 single point in VASP, after one in r²SCAN+rVV10, 3 runs (12 atoms): 152 to 197 s each on 8 vCPUs (AMD EPYC).", "a crystal's single points in VASP, in r²SCAN+rVV10, r²SCAN, PBEsol and the LDA, with Bader's charges by critic2, 2 runs (12 atoms): 179 to 240 s each on 16 vCPUs (AMD EPYC).", "a film's relaxation in VASP, with steps from PET-MAD, with no result: 6,847 s on 32 vCPUs (AMD EPYC).", "a film's relaxation in VASP, with steps from PET-MAD, with no result as it stopped with an error: 8,448 s on 32 vCPUs (AMD EPYC).", "a molecule's r²SCAN+rVV10 relaxation in VASP, and its single points in the other functionals, 2 runs (2 to 3 atoms): 457 to 496 s each on 16 vCPUs (AMD EPYC)."]}